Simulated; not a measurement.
{"formula": "Ca2Ti3O8", "space_group": "P6_3mc", "property": "spin–orbit splittings at the band edges", "method": {"name": "r²SCAN with spin–orbit coupling", "program": "dft", "known_error": "In our tests on 11 semiconductors with no atom heavier than tellurium, r²SCAN's split-off energies were typically 5% under the measured ones (in Carrier and Wei, arXiv:cond-mat/0403409), while its gaps are usually too narrow, and its spin splittings have had only one test against measurement (Sakano et al., arXiv:1205.3005)."}, "notes": ["The bands, and so the gap, were made self-consistent with spin–orbit coupling, with no atom moved.", "The remaining notes are on the crystal's structure and ground state.", "The gap in r²SCAN is typically 20 to 30% too narrow, by our tests."], "caution": "The crystal's structure or ground state is in some doubt; see the notes after the results.", "values": {"r²SCAN_gap_without_the_coupling_eV": 2.95, "r²SCAN_gap_with_the_coupling_eV": 2.95, "valence_top_at": "H", "conduction_bottom_at": "Γ", "valence_spin_splitting_meV": 0, "conduction_spin_splitting_meV": 0}, "structure": {"cell": {"a": 6.039, "c": 10.481}, "sites": [["Ca", "2b", "1/3", "2/3", 0], ["Ca", "2b", "1/3", "2/3", 0.4056], ["Ti", "6c", 0.163, 0.837, 0.6846], ["O", "2a", 0, 0, 0.0859], ["O", "2b", "1/3", "2/3", 0.785], ["O", "6c", 0.1558, 0.8442, 0.2748], ["O", "6c", 0.4772, 0.5228, 0.5804]], "relaxed_in": "r²SCAN", "starting_structure": "a calculated one from the Materials Project"}, "ground_state": {"method": "r²SCAN", "program": "dft", "energy_above_hull_meV_per_atom": 116, "magnetic_order": "none"}, "notes_on_the_results": {"notes": ["Without the coupling, neither edge is a threefold level that lies clear of the other bands, so no split-off energy is given.", "Spins at the valence edge: the band's two branches lie within 1 meV of each other. The edge is a valley away from the k-points at which time reversal makes them meet, so it has no linear coefficient.", "Spins at the conduction edge: the band's two branches lie within 1 meV of each other. At Γ the level is fourfold, or nearly, so no one linear coefficient describes it.", "The remaining notes are on the crystal's structure and ground state.", "Another structure of this formula, one from the Materials Project in space group C2/m, lies 107 meV per atom below the crystal."]}, "run_times": {"this_property": ["r²SCAN+SOC single point with band energies (26 atoms, 48 k-points, with a search for the band edges over many further k-points): 61 s on 16 vCPUs (AMD EPYC)."]}}